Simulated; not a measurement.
{"formula": "C5H4CuN2O4", "space_group": "P2_1/c", "property": "band gap", "method": {"name": "HSE06, without phonons or spin–orbit coupling", "program": "dft", "known_error": "In our tests on nine magnetic oxides of copper, HSE06's gap was always wider than the measured one, by 1.4 eV on average."}, "notes": ["Whether the gap is direct is judged in the zone of the magnetic cell, which is twice as large as the crystal's primitive cell and folds its bands.", "Excitations within a partly filled d shell can absorb light far below this gap.", "The remaining notes are on the crystal's structure and ground state.", "r²SCAN binds monovalent Cu in oxides too weakly against divalent Cu and the metal, by about 0.1 eV for each Cu atom in our test against measurement. So it makes Cu₂O unstable against CuO and Cu, though the real one is stable.", "r²SCAN+rVV10 can choose the wrong magnetic order, or give one to a crystal that really has none."], "values": {"band_gap_eV": 3.83, "gap_type": "direct", "least_direct_gap_eV": 3.83, "sizes_of_the_largest_moments_within_atomic_spheres_μB": {"Cu": 0.77}}, "structure": {"cell": {"a": 8.263, "b": 9.221, "c": 8.331, "beta": 92.48}, "sites": [["Cu", "4e", 0.1272, 0.239, 0.3967], ["C", "4e", 0.0194, 0.014, 0.0914], ["C", "4e", 0.0845, 0.5323, 0.0115], ["C", "4e", 0.4007, 0.0661, 0.8092], ["C", "4e", 0.4338, 0.5643, 0.6831], ["C", "4e", 0.4797, 0.232, 0.4207], ["O", "4e", 0.0251, 0.0826, 0.8115], ["O", "4e", 0.0915, 0.1279, 0.13], ["O", "4e", 0.0923, 0.6599, 0.0652], ["O", "4e", 0.2024, 0.0449, 0.4768], ["N", "4e", 0.3481, 0.1945, 0.8734], ["N", "4e", 0.3869, 0.6928, 0.6125], ["H", "4e", 0.2716, 0.7322, 0.593], ["H", "4e", 0.3165, 0.5139, 0.2623], ["H", "4e", 0.347, 0.4849, 0.7189], ["H", "4e", 0.4812, 0.1275, 0.4781]], "relaxed_in": "r²SCAN+rVV10", "starting_structure": "a measured one from the Crystallography Open Database"}, "ground_state": {"method": "r²SCAN+rVV10", "program": "dft", "energy_above_hull_meV_per_atom": 166, "band_gap_eV": 1.21, "magnetic_order": "antiferromagnetic"}, "run_times": {"this_property": ["HSE06 single point with band energies (128 atoms, 4 k-points, bands at 2 k-points, spin-polarised): 1.7 min on 32 vCPUs (AMD EPYC)."]}}